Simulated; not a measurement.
{"formula": "SrMgN", "space_group": "Cmcm", "property": "surface energy and work function", "of": {"face": "(0 1 0)", "termination": "Sr, with N at 1.80 Å beneath it as cut"}, "method": {"name": "r²SCAN+rVV10 on a slab", "program": "dft", "known_error": "In our r²SCAN tests, work functions were 0.2 eV too low on average and up to 0.7 (37 faces of 16 crystals), and five elements' mean surface energies within 21% of measurement; compounds' are untested."}, "notes": ["The surface stress is rough: in our test on one face of a metal, it went from 0.8 to 1.9 N/m with the mesh and the thickness.", "Layers, chains or molecules can stay where the learned potential left them, with forces under the limit, so the outer atoms' moves are unsure.", "The cut breaks no bond between nearest neighbours.", "The slab is bare and stoichiometric. A learned potential (PET-OMat) chose its cut and starting positions, from which r²SCAN+rVV10 relaxed it. A reconstruction may have been missed, and no other thickness was tried."], "structure": {"cell": {"a": 3.532, "b": 18.542, "c": 4.091}, "sites": [["Sr", "4c", 0, 0.1011, 0.25], ["Mg", "4c", 0, 0.2682, 0.25], ["N", "4c", 0, 0.6982, 0.25]], "relaxed_in": "r²SCAN+rVV10", "starting_structure": "a calculated one from the Alexandria database", "slab": {"atoms": 12, "thickness_A": 18.5, "surface_cell": {"a": 3.53, "b": 4.09, "gamma": 90.0}}}, "values": {"surface_energy_J_per_m2": 0.42, "cleavage_energy_meV_per_A2": 52.3, "work_function_eV": 3.05, "tensile_surface_stress_averaged_over_directions_N_per_m": 0.0, "outer_atoms_move_out_from_slab_middle_A": {"Sr": -0.04}}, "ground_state": {"method": "r²SCAN+rVV10", "program": "dft", "energy_above_hull_meV_per_atom": 22, "magnetic_order": "none"}, "run_times": {"this_property": ["The learned potential PET-OMat, first guess at the structure, which DFT may not use (6 atoms): 11 s on 4 vCPUs (AMD EPYC).", "The learned potential PET-OMat, screening and relaxations of candidate slabs (at most 112 atoms, 13 faces): 1.7 min on 16 vCPUs (Intel Xeon).", "r²SCAN+rVV10 relaxation in a fixed cell (12 atoms, 99 k-points, cell with vacuum, 5 steps): 15 s on 16 vCPUs (Intel Xeon).", "r²SCAN+rVV10 single point, 2 runs: 8 s (12 atoms, 224 k-points, cell with vacuum) and 13 s (6 atoms, 1,568 k-points) on 16 vCPUs.", "Together these used 37 vCPU-minutes."]}}